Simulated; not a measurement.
{"formula": "RhVTe4", "space_group": "P2/m", "property": "one free layer's structure and bands, and the energy to peel it off the crystal", "method": {"name": "r²SCAN+rVV10", "program": "dft", "known_error": "Layers with moments or a Hubbard U are all but untested against measurement, and in our tests of r²SCAN+rVV10 on others its exfoliation energies lay within the wide scatter of measurements for three crystals and 35% under the one measurement for a fourth, and of gapless layers only graphene has been compared, whose work function it put 0.3 eV too low."}, "notes": ["Energies are for each Å² that the layer has in the crystal.", "The layer's values leave out spin–orbit coupling.", "The free layer keeps the order of spins that it has within the crystal, though the crystal as a whole is antiferromagnetic, and no other was tried.", "r²SCAN can give a metal moments that the real one lacks, so the layer's may be false, and so may the bands that it has with them.", "The shortest contact between the crystal's layers is Te–Te.", "The layer was relaxed with about 14 Å of vacuum between its images, keeping its symmetry, and wasn't tested for distortions or unstable vibrations. Its cell is converged to about 0.3% by its stress, with any steps made between relaxations in fixed cells.", "The space group and the ground state are the bulk crystal's, as are the sizes of the errors in the later notes, though their warnings about the method hold for the layer too.", "The remaining notes are on the crystal's structure and ground state.", "r²SCAN+rVV10 can give a metal moments that are too large, or that the real one lacks, and can choose the wrong order."], "caution": "Some of these results are doubtful; see the notes after them.", "values": {"exfoliation_energy_meV_per_Å2": 26.2, "exfoliation_energy_meV_per_atom": 111, "exfoliation_energy_without_relaxing_the_layer_meV_per_Å2": 35.5, "exfoliation_energy_from_a_better_stacking_meV_per_Å2": 26.8, "layer_band_gap_eV": 0.0, "layer_states_at_fermi_level_per_eV_per_atom": 0.49, "layer_work_function_eV": 5.12, "layer_magnetic_order": "ferromagnetic", "layer_net_moment_μB_per_formula_unit": 1.58, "layer_thickness_between_outermost_nuclei_Å": 3.37, "layer_strain_when_freed_percent": {"least": -5.9, "greatest": -3.3}, "layer_spacing_in_the_crystal_Å": 5.94, "shortest_contact_between_layers_Å": 3.63}, "structure": {"free_layer": {"layer_group_in_its_standard_setting": "p2/m11", "cell": {"a": 3.671, "b": 6.302, "gamma": 90.0}, "columns": ["element", "x", "y", "height_Å", "moment_within_its_sphere_μB"], "atoms": [["Rh", 0.0, 0.0, 0.0, 0.13], ["V", 0.5, 0.5, 0.0, 1.62], ["Te", 0.0, 0.3284, -1.683, -0.08], ["Te", 0.5, 0.8423, -1.638, -0.03], ["Te", 0.5, 0.1577, 1.638, -0.03], ["Te", 0.0, 0.6716, 1.683, -0.08]], "relaxed_in": "r²SCAN+rVV10"}, "bulk_crystal": {"cell": {"a": 5.939, "b": 3.797, "c": 6.695, "beta": 90.59}, "sites": [["Rh", "1a", 0, 0, 0], ["V", "1f", 0, 0.5, 0.5], ["Te", "2m", 0.2619, 0, 0.328], ["Te", "2n", 0.2508, 0.5, 0.8402]], "relaxed_in": "r²SCAN+rVV10", "starting_structure": "a calculated one from the Alexandria database"}}, "ground_state": {"method": "r²SCAN+rVV10", "program": "dft", "energy_above_hull_meV_per_atom": 116, "magnetic_order": "antiferromagnetic"}, "notes_on_the_results": {"notes": ["By an estimate from runs of rigid layers, the crystal would gain 0.5 meV/Å² by sliding its layers to another stacking.", "The layer's energy falls unusually far as it relaxes. That may mean that its electrons have settled in another state than the crystal's, and then its values are false.", "The remaining notes are on the crystal's structure and ground state.", "Another structure of this formula, one built by analogy with a form of TaRhTe₄, in space group Pmn2_1, lies 57 meV per atom below the crystal."]}, "run_times": {"this_property": ["r²SCAN+rVV10 single point, 11 runs (spin-polarised): from 23 s (6 atoms, 135 k-points, cell with vacuum) to 14 min (12 atoms, 810 k-points) on 16 vCPUs (Intel Xeon), summing to 42 min.", "r²SCAN+rVV10 relaxation in a fixed cell, 6 runs (6 atoms, 135 k-points, spin-polarised, cell with vacuum): from 24 s (5 steps) to 34 s (4 steps) on 16 vCPUs (Intel Xeon), summing to 3.1 min.", "r²SCAN+rVV10 single point with band energies (6 atoms, 135 k-points, bands at 168 k-points, spin-polarised, cell with vacuum): 32 s on 16 vCPUs (Intel Xeon).", "Together these used 12 vCPU-hours."]}}